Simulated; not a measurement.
{"formula": "Ca2RhPdP2", "space_group": "Pmc2_1", "property": "relaxed structure and formation energy", "method": {"name": "r²SCAN", "program": "dft", "known_error": "On compounds other than oxides and halides in our tests, it missed measured formation enthalpies by 0.06 eV per atom and volumes by 1.6% on average. Its competing phases and elements may have used any of our builds. Put on one zero, their energies agreed within 0.13 meV per atom in nine of ten, but about one magnetic run in fifty ended in another state."}, "notes": ["A learned potential took the relaxation's first steps, and DFT finished it. No distortion of lower symmetry was looked for, except any that an order of spins or orbitals brings, so the crystal may be unstable against one.", "The hull is built from a list of measured and predicted phases of these elements, in the same method. Most of those were relaxed by a learned potential and then loosely by DFT, which in a few left the potential's cell as it was.", "In our tests the cohesive energies of 22 transition metals missed by 0.4 eV per atom on average, and a compound carries its elements' errors in proportion.", "The states at the Fermi level are averaged over about 0.1 eV.", "A label such as Ca1 counts that element's sites, in the structure's order.", "Our list of phases has no other structure of this formula, so none was compared."], "structure": {"cell": {"a": 4.26, "b": 8.23, "c": 6.681}, "sites": [["Ca", "2a", 0, 0.0922, 0], ["Ca", "2a", 0, 0.371, 0.4358], ["Rh", "2b", 0.5, 0.349, 0.0683], ["Pd", "2b", 0.5, 0.1543, 0.6849], ["P", "2b", 0.5, 0.1276, 0.3112], ["P", "2b", 0.5, 0.425, 0.7505]], "relaxed_in": "r²SCAN", "before_relaxation": {"source": "a calculated one, made by putting other elements into a structure from the Materials Project or the Crystallography Open Database and relaxing it with the learned potential PET-OMat", "space_group": "Pmc2_1", "cell": {"a": 4.349, "b": 8.244, "c": 6.674}, "sites": [["Ca", "2a", 0, 0.0959, 0], ["Ca", "2a", 0, 0.3725, 0.4398], ["Rh", "2b", 0.5, 0.3465, 0.075], ["Pd", "2b", 0.5, 0.1525, 0.6822], ["P", "2b", 0.5, 0.125, 0.3119], ["P", "2b", 0.5, 0.4246, 0.7551]]}}, "values": {"formation_energy_eV_per_atom": -1.136, "energy_above_hull_meV_per_atom": 10, "cohesive_energy_eV_per_atom": 4.55, "band_gap_eV": 0.0, "states_at_fermi_level_per_eV_per_atom": 0.44, "unenhanced_sommerfeld_coefficient_mJ_per_K2_per_mol_of_atoms": 1.04, "density_g_per_cm3": 4.98, "volume_Å3_per_atom": 19.52, "magnetic_order": "none", "dimensions_of_bonding": 3, "is_polar": true, "nearest_neighbours_Å": {"Rh–P": 2.21, "Pd–P": 2.27, "Ca–P": 2.98}, "neighbours": {"Ca1": "4 P (2 at 2.99 and 2 at 3.07 Å), 2 Rh at 3.04 Å and 2 Pd at 3.04 Å", "Ca2": "6 P (2 at 2.98, 2 at 3.03 and 2 at 3.04 Å) [CaP₆ trigonal prism]", "Rh": "3 P (1 at 2.21, 1 at 2.22 and 1 at 2.44 Å), 1 Pd at 3.02 Å and 2 Ca at 3.04 Å", "Pd": "3 P (1 at 2.27, 1 at 2.47 and 1 at 2.51 Å) and 1 Rh at 3.02 Å [PdP₃, flat, with angles of 105, 106 and 149°]", "P1": "1 Rh at 2.44 Å, 2 Pd at 2.47 and 2.51 Å and 6 Ca (2 at 2.99, 2 at 3.04 and 2 at 3.07 Å)", "P2": "2 Rh at 2.21 and 2.22 Å, 1 Pd at 2.27 Å and 4 Ca (2 at 2.98 and 2 at 3.03 Å)"}, "shortest_distances_of_other_pairs_Å": {"Ca–Ca": 3.67}, "lowest_mixture_of_other_formulas": [{"formula": "CaPdP", "space_group": "Pmc2_1", "share_of_atoms": 0.5, "formation_energy_eV_per_atom": -1.133, "structure_is_by_analogy": true}, {"formula": "CaRhP", "space_group": "P2_13", "share_of_atoms": 0.5, "formation_energy_eV_per_atom": -1.158, "structure_is_from": "OQMD"}], "energy_above_that_mixture_meV_per_atom": 10}, "notes_on_the_results": {"notes": ["Through its 4 P, Ca1 shares edges with 6 Ca and 2 Pd, and corners with 8 Ca (Ca–P–Ca 136 to 140°), 4 Rh and 4 Pd. Through its 6 P, Ca2 shares faces with 2 Ca, edges with 4 Ca, 4 Rh and 2 Pd, and corners with 8 Ca (Ca–P–Ca 139 to 151°), 2 Rh and 4 Pd. Through its 3 P, Rh shares edges with 4 Ca, and corners with 6 Ca, 2 Rh (Rh–P–Rh 140°) and 4 Pd. Through its 3 P, Pd shares edges with 4 Ca, and corners with 8 Ca, 4 Rh and 2 Pd (Pd–P–Pd 115°).", "The formation energy is relative to fcc Ca, fcc Rh, fcc Pd (ferromagnetic in r²SCAN, unlike the real metal; the moments lower that metal by about 10 meV per Pd atom) and black P (measured enthalpies usually start from red P or else from white P, which lies higher).", "No lower state came from starting with parallel or opposed spins."]}, "run_times": {"relaxation_and_ground_state": ["The learned potential PET-MAD, first guess at the structure, which DFT may not use (12 atoms): 13 s on 4 vCPUs (AMD EPYC).", "r²SCAN single point, 8 runs (12 atoms): from 18 s (160 k-points, light settings) to 39 s (360 k-points) on 4 vCPUs (AMD EPYC), summing to 3.8 min.", "r²SCAN single point, 5 runs (spin-polarised, light settings): from 18 s (12 atoms, 144 k-points) to 29 s (24 atoms, 72 k-points) on 16 vCPUs (AMD EPYC), summing to 2.2 min.", "r²SCAN relaxation (12 atoms, 168 k-points, 6 steps): 18 s on 16 vCPUs (AMD EPYC).", "r²SCAN single point with band energies (12 atoms, 200 k-points, bands at 198 k-points): 18 s on 16 vCPUs (AMD EPYC).", "Together these used 60 vCPU-minutes."]}}